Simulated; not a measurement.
{"formula": "Y2FeAuC", "space_group": "P4/mmm", "property": "relaxed structure and formation energy", "method": {"name": "r²SCAN", "program": "our DFT code", "known_error": "On magnetic metals in our tests, it missed measured formation enthalpies by 0.08 eV per atom and volumes by 2% on average. Its competing phases and elements may have used any of our builds. Put on one zero, their energies agreed within 0.13 meV per atom in nine of ten, but about one magnetic run in fifty ended in another state."}, "notes": ["A learned potential took the relaxation's first steps, and DFT finished it. No distortion of lower symmetry was looked for, except any that an order of spins or orbitals brings, so the crystal may be unstable against one.", "The values with spin–orbit coupling rest on a further run, with no atom moved and the spins started along c. All the others leave it out. In our tests on six compounds, our DFT code and VASP differed by 0.01 eV per atom on average in the coupling's effect on the formation energy.", "The hull is built from a list of measured and predicted phases of these elements, in the same method. Most of those were relaxed by a learned potential and then loosely by DFT, which in a few left the potential's cell as it was.", "In our tests the cohesive energies of 22 transition metals missed by 0.4 eV per atom on average, and a compound carries its elements' errors in proportion.", "The states at the Fermi level are averaged over about 0.1 eV.", "Our list of phases has no other structure of this formula, so none was compared.", "r²SCAN puts the magnetic metals Cr, Fe and Co too low in energy beside many of their compounds, so one that has been made can seem unstable, most of all where that element is among its competing phases. In our tests, the formation energies of CoSb, Co₂P, Zr₂Co, HfCo₂, FeGe, FeSi and Cr₃Si lay about 0.1 to 0.2 eV per atom above measured ones, but those of Pt's alloys with Cr or Fe (CrPt₃, FePt, FePt₃ and Fe₃Pt) lay about as far below.", "r²SCAN can give a metal moments that are too large, or that the real one lacks, and can choose the wrong order."], "values": {"formation_energy_eV_per_atom": -0.575, "energy_above_hull_meV_per_atom": 0, "cohesive_energy_eV_per_atom": 5.36, "band_gap_eV": 0.0, "states_at_fermi_level_per_eV_per_atom": 0.36, "unenhanced_sommerfeld_coefficient_mJ_per_K2_per_mol_of_atoms": 0.86, "density_g_per_cm3": 7.93, "volume_Å3_per_atom": 18.55, "magnetic_order": "antiferromagnetic", "kind_of_order_is_decided_in_this_method": true, "net_moment_μB_per_formula_unit": 0.0, "formation_energy_with_spin_orbit_eV_per_atom": -0.585, "band_gap_with_spin_orbit_eV": 0.0, "states_at_fermi_level_with_spin_orbit_per_eV_per_atom": 0.35, "dimensions_of_bonding": 3, "is_polar": false, "nearest_neighbours_Å": {"Fe–C": 1.87, "Y–C": 2.49, "Y–Au": 3.11}, "neighbours": {"Y": "2 C at 2.49 Å (180° apart), 4 Fe at 3.11 Å, 4 Au at 3.11 Å and 4 Y at 3.52 Å", "Fe": "2 C at 1.87 Å (180° apart), 8 Y at 3.11 Å and 4 Au at 3.52 Å", "Au": "8 Y at 3.11 Å and 4 Fe at 3.52 Å", "C": "2 Fe at 1.87 Å (180° apart) and 4 Y at 2.49 Å [CFe₂Y₄ octahedron]"}, "shortest_distances_of_other_pairs_Å": {"Fe–Fe": 3.74, "Au–Au": 3.74}, "lowest_mixture_of_other_formulas": [{"formula": "Y12Fe5C15", "space_group": "P-62m", "share_of_atoms": 0.356, "formation_energy_eV_per_atom": -0.403, "structure_is_from": "Alexandria"}, {"formula": "YAu", "space_group": "Cmcm", "share_of_atoms": 0.333, "formation_energy_eV_per_atom": -0.957, "structure_is_from": "the Materials Project"}, {"formula": "Y3AuC", "space_group": "Pnma", "share_of_atoms": 0.167, "formation_energy_eV_per_atom": -0.637, "structure_is_by_analogy": true}, {"formula": "Fe", "share_of_atoms": 0.144}], "energy_above_that_mixture_meV_per_atom": -6}, "structure": {"cell": {"a": 4.981, "c": 3.738}, "sites": [["Y", "2e", 0, 0.5, 0.5], ["Fe", "1a", 0, 0, 0], ["Au", "1c", 0.5, 0.5, 0], ["C", "1b", 0, 0, 0.5]], "relaxed_in": "r²SCAN", "before_relaxation": {"source": "a calculated one from the Alexandria database", "space_group": "P4/mmm", "cell": {"a": 5.012, "c": 3.667}, "sites": [["Y", "2e", 0, 0.5, 0.5], ["Fe", "1a", 0, 0, 0], ["Au", "1c", 0.5, 0.5, 0], ["C", "1b", 0, 0, 0.5]]}}, "notes_on_the_results": {"notes": ["The formation energy is relative to hcp Y (ferromagnetic in r²SCAN, unlike the real metal; the moments lower that metal by about 40 meV per Y atom), ferromagnetic bcc Fe, fcc Au and graphite."]}, "run_times": {"relaxation_and_ground_state": ["The learned potential PET-OMat, first guess at the structure, which DFT may not use (5 atoms): 10 s on 4 vCPUs (Intel Xeon).", "Our DFT code, r²SCAN single point, 24 runs: from 7 s (5 atoms, 96 k-points, spin-polarised) to 32 s (10 atoms, 224 k-points, spin-polarised, light settings) on 4 vCPUs (AMD EPYC), summing to 7.1 min.", "Our DFT code, r²SCAN single point, 4 runs (spin-polarised): from 10 s (10 atoms, 490 k-points) to 25 s (20 atoms, 128 k-points, light settings) on 16 vCPUs (AMD EPYC), summing to 75 s.", "Our DFT code, r²SCAN relaxation, 3 runs (5 atoms, spin-polarised): from 21 s (432 k-points, 5 steps) to 30 s (384 k-points, 11 steps) on 4 vCPUs (AMD EPYC), summing to 73 s.", "Our DFT code, r²SCAN relaxation, 3 runs (spin-polarised): from 10 s (5 atoms, 882 k-points, 4 steps) to 16 s (10 atoms, 490 k-points, 4 steps) on 16 vCPUs (AMD EPYC), summing to 39 s.", "Our DFT code, r²SCAN single point with band energies (10 atoms, 490 k-points, bands at 144 k-points, spin-polarised): 19 s on 16 vCPUs (AMD EPYC).", "Our DFT code, r²SCAN single point with density of states (10 atoms, 108 k-points, 864-point k-mesh for the density of states, spin-polarised): 14 s on 16 vCPUs (AMD EPYC).", "Our DFT code, r²SCAN+SOC single point with density of states (10 atoms, 108 k-points, 864-point k-mesh for the density of states): 32 s on 16 vCPUs (AMD EPYC).", "Together these used 82 vCPU-minutes."]}}